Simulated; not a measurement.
{"material": "amorphous Hf₈₉La₁₁ oxynitride with 5% N", "nominal_atomic_percent": {"Hf": 30.72, "La": 3.8, "N": 3.27, "O": 62.21}, "how_its_cells_were_made": "The learned potential PET-MAD-S 1.6 cooled 6 melts of about 100 atoms (starting temperature 4400 to 4500 K) at 97 to 99 K/ps, with its pressure corrected to DFT's, to 45% of their starting temperature, and then to 300 K in a few ps. VASP, in r²SCAN+rVV10 without spin, then relaxed each glass's atoms and volume at 0 K. Springs kept the hot anions from pairing. So fast a quench leaves more disorder than a real glass has, and the composition may really crystallise or unmix.", "cells": 6, "density": {"method": "The volume that VASP's r²SCAN+rVV10 gave after the learned potential's quench.", "known_error": "It was 4% from the measured density (root mean square) in 45 oxide glasses and dense films.", "g_per_cm3": 9.17}, "thermal_conductivity": {"method": "Calculated by the harmonic theory of Allen and Feldman, in r²SCAN+rVV10 without spin, by our plane-wave PAW DFT code. That relaxed each cell's atoms again at its volume, to 0.003 eV/Å, and found its force constants by perturbation theory, at 500 eV and Γ. They were interpolated to 4×4×4 wavevectors, with the long-ranged forces of the Born charges. A mode's diffusivity sums its couplings to the others by the heat flux, and we gave that sum's delta function a Gaussian's standard deviation of 1.1 meV, which is four spacings of the lower half of the modes. The modes have Bose–Einstein statistics, and the structure is frozen at every temperature. Anharmonicity, the long free paths of sound waves, any electrons' heat and a film's interfaces are left out.", "known_error": "It usually reads low, and it failed its check on films. For about 55 bulk oxide glasses at room temperature, it gave a median 0.8 of the measured value, and 0.65 to 1.1 for eight in ten. About a quarter of those were measured as diffusivities, which we multiplied by our own heat capacities. For 19 oxide and nitride films the median was 0.8 too, but that range was 0.5 to 1.6, and it predicted the changes between one laboratory's films no better than assuming none. In–Zn and In–Ga–Zn oxides read 0.45 to 0.75, and no oxide of Hf or Zr could be checked. Other temperatures are nearly unchecked, and the cold values can be much lower still, as Si₃N₄'s was at 100 K.", "numerical_tests": "In tests on three to fourteen oxide cells each, other k-points, a higher cutoff or HSE06 moved the value at 300 K by under 2%. Twice the atoms moved Al₂O₃'s by 2%, and SiO₂'s by −1 ± 8%. VASP's force constants, with our own sum, agreed within 3% in two cells.", "cautions": ["Some of these results are doubtful; see the notes after them."], "at_300_k_w_per_m_k": 0.819, "its_standard_error_over_the_cells": 0.01, "by_cell_at_300_k_w_per_m_k": {"1": 0.82, "2": 0.792, "3": 0.865, "4": 0.792, "5": 0.807, "6": 0.841}, "thermal_diffusivity_at_300_k_mm2_per_s": 0.33, "by_temperature_w_per_m_k": {"100 K": 0.411, "150 K": 0.561, "200 K": 0.676, "250 K": 0.76, "300 K": 0.819, "400 K": 0.894, "500 K": 0.935, "600 K": 0.96}, "notes_on_the_results": {"cautions": ["In cell 6, the Bragg reflections are near or over our limit for a glass, so there may be some crystalline order.", "In cell 3, some interpolated modes away from Γ are imaginary, and are left out."]}}, "minimum_thermal_conductivity": {"method": "Cahill and Pohl's formula, for comparison, with the speeds of sound from Voigt's averages of VASP's r²SCAN+rVV10 elastic constants. For those a learned potential proposed how the ions follow a strain.", "known_error": "For about 75 oxides and nitrides, the value at 300 K was a median 1.0 times the measured one, and 0.7 to 1.6 for eight in ten. Such cells' Young's moduli average about a fifth under the measured ones, so the speeds are probably a tenth low.", "longitudinal_and_transverse_speeds_km_per_s": [4.68, 2.45], "at_300_k_w_per_m_k": 0.89, "at_high_temperature_w_per_m_k": 0.98}, "thermodynamics": {"method": "Our harmonic sums over the same r²SCAN+rVV10 modes of our DFT code, at constant volume.", "known_error": "They weren't checked against measurements. They leave out anharmonicity, expansion, the glass transition and the configurational entropy.", "heat_capacity_j_per_g_k": {"100 K": 0.118, "150 K": 0.173, "200 K": 0.216, "250 K": 0.248, "300 K": 0.271, "400 K": 0.301, "500 K": 0.317, "600 K": 0.327}, "vibrational_entropy_at_300_k_j_per_k_and_mole_of_atoms": 21.0, "zero_point_energy_mev_per_atom": 65.7}, "vibrations": {"method": "Our sums over the same harmonic r²SCAN+rVV10 modes and Allen–Feldman diffusivities of our DFT code, with the cells pooled. A participation ratio is 1 where all atoms share a mode's energy equally.", "known_error": "They weren't checked against measurements. In four cells of various glasses, VASP's wavenumbers agreed within about 5 cm⁻¹ (root mean square). So small a cell describes the lowest band poorly, and overstates a localised mode's participation ratio.", "columns": ["per cent of the modes", "their mean diffusivity in mm²/s", "per cent of the conductivity at 300 K", "their mean participation ratio at Γ", "per cent of the infrared intensity at Γ, by the Born charges of every cell"], "by_wavenumber_per_cm": {"0 to 50": [2.0, 0.757, 6.0, 0.17, 0.2], "50 to 100": [9.0, 0.448, 15.7, 0.25, 0.9], "100 to 150": [11.1, 0.39, 16.5, 0.26, 1.6], "150 to 200": [9.4, 0.327, 11.5, 0.31, 3.8], "200 to 250": [7.8, 0.221, 6.2, 0.33, 6.4], "250 to 300": [6.4, 0.233, 5.1, 0.32, 12.1], "300 to 350": [6.5, 0.299, 6.3, 0.32, 18.1], "350 to 400": [6.9, 0.321, 6.8, 0.32, 13.7], "400 to 450": [7.1, 0.323, 6.5, 0.34, 10.6], "450 to 500": [6.9, 0.301, 5.5, 0.32, 9.7], "500 to 550": [6.4, 0.29, 4.4, 0.3, 8.4], "550 to 600": [5.8, 0.288, 3.6, 0.29, 5.7], "600 to 650": [4.1, 0.267, 2.2, 0.27, 3.2], "650 to 700": [3.0, 0.282, 1.5, 0.27, 1.5], "700 to 750": [3.6, 0.254, 1.4, 0.23, 1.7], "750 to 800": [2.6, 0.14, 0.5, 0.14, 1.3], "800 to 850": [1.0, 0.06, 0.1, 0.05, 0.7], "850 to 900": [0.3, 0.094, 0.0, 0.04, 0.3], "900 to 950": [0.1, 0.058, 0.0, 0.02, 0.1]}}, "dielectric_response": {"method": "Perturbation theory in r²SCAN+rVV10 by our DFT code, on a shifted 2×2×2 mesh, with the ions' part from the harmonic modes at Γ. One soft mode can dominate that part in a cell, so these are medians over every cell.", "known_error": "These weren't themselves checked against measurements. In 356 oxide cells both constants were a median 2% above those of a method in VASP, whose static constant erred by about 25% against measured oxides. That one was 1.6 to 1.8 times too high for five of nine films with much La or Zr, and only 0.4 to 0.6 of the four highest measured constants, those of Nb₂O₅, SrTa₂O₆, LaLuO₃ and a bismuth borate.", "electronic_dielectric_constant": 4.52, "static_dielectric_constant": 21.3, "mean_born_charges_e": {"Hf": 4.93, "La": 4.33, "N": -3.05, "O": -2.53}}, "run_times": ["r²SCAN+rVV10 relaxation, perturbation theory with a field and Allen–Feldman sums in our DFT code, 6 runs (99 to 101 atoms): 827 to 1,075 s each on 16 vCPUs (AMD EPYC)."]}